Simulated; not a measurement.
{"formula": "MnAlGe", "space_group": "Pnma", "property": "magnetic ordering temperature, exchange couplings and magnons", "method": {"name": "r²SCAN linear response, with a classical Monte Carlo", "program": "The DFT code and UppASD 6.0.2"}, "notes": ["These values belong to the calculated collinear order, which may well not be the real one, and another order would have others.", "The spins are turned slightly, with all the electrons free to relax, and the energy is mapped on E = −Σ J e·e over pairs of unit vectors, so a positive J favours parallel spins.", "The Curie–Weiss temperature is much rougher than an ordering temperature, and can have the wrong sign where couplings compete.", "A coupling's neighbours are the number of such pairs that an atom of its first site has, on average.", "The remaining notes are on the crystal's structure and ground state.", "r²SCAN can give a metal moments that are too large, or that the real one lacks, and can choose the wrong order.", "r²SCAN's large moments on Mn made several metals' volumes over 5% too large in our tests."], "caution": "Some of these results are doubtful; see the notes after them.", "values": {"neel_temperature_K": 739, "mean_field_temperature_K": 1170, "curie_weiss_temperature_K": -46, "model_keeps_the_order": true, "magnon_bandwidth_meV": 480, "fastest_magnon_speed_km_per_s": 70, "slowest_magnon_speed_km_per_s": 53, "mean_spins_with_what_they_induce_μB": {"Mn": 2.7}, "chief_couplings": [{"pair": "Mn–Mn", "distance_Å": 2.91, "neighbours": 2, "spins": "parallel", "J_meV": 95.0}, {"pair": "Mn–Mn", "distance_Å": 3.64, "neighbours": 2, "spins": "parallel", "J_meV": 38.9}, {"pair": "Mn–Mn", "distance_Å": 4.63, "neighbours": 2, "spins": "opposed", "J_meV": -25.3}, {"pair": "Mn–Mn", "distance_Å": 4.66, "neighbours": 4, "spins": "parallel", "J_meV": -27.9}, {"pair": "Mn–Mn", "distance_Å": 4.74, "neighbours": 4, "spins": "opposed", "J_meV": -19.4}, {"pair": "Mn–Mn", "distance_Å": 4.78, "neighbours": 2, "spins": "opposed", "J_meV": -10.8}]}, "structure": {"cell": {"a": 5.808, "b": 3.643, "c": 8.214}, "sites": [["Mn", "4c", 0.1203, 0.25, 0.2448], ["Al", "4c", 0.1298, 0.25, 0.5813], ["Ge", "4c", 0.1421, 0.25, 0.9018]], "relaxed_in": "r²SCAN", "starting_structure": "a calculated one from the Alexandria database"}, "ground_state": {"method": "r²SCAN", "program": "dft", "energy_above_hull_meV_per_atom": 136, "magnetic_order": "antiferromagnetic"}, "notes_on_the_results": {"notes": ["In this calculation it is a metal.", "All of one atom's couplings add up to: Mn +303 meV. In such a sum each counts as positive where it favours this order. The model fades them out between 12 and 24 Å, and each sum is of the faded ones, though the chief couplings are given whole. In the model, parallel spins lie 158 meV per spin above this order, with the structure held.", "In the model this order is stable against every small turn, so no spiral, canting or other order lies lower.", "Couplings that oppose this order cancel 47% of those that favour it. The Monte Carlo's figure is sensitive to errors in that share.", "The magnons are from linear spin-wave theory without anisotropy. The higher magnons would be broadened by the electrons' spin flips.", "The response is on a k-mesh of 700 points, with a smearing of 0.1 eV.", "A metal's distant couplings converge slowly. In our test on 142 metals of up to 16 atoms, by the force theorem, a k-mesh 1.5 times as fine, with the couplings faded out by 36 Å, changed the mean-field temperature by a median 1%. It changed those stiffnesses and magnon speeds that we would give as values by a median 3%, and one in ten by over 14%, and it reversed the order's stability against small turns in 9 of the metals.", "The remaining notes are on the crystal's structure and ground state.", "Another structure of this formula, a measured one (COD 9008318) in space group P4/nmm, lies 117 meV per atom below the crystal."]}, "run_times": {"this_property": ["r²SCAN single point (12 atoms, 96 k-points, spin-polarised, light settings): 18 s on 4 vCPUs (AMD EPYC).", "r²SCAN single point with exchange couplings (12 atoms, 700 k-points, spin-polarised): 17 min on 16 vCPUs (Intel Xeon).", "UppASD, classical Heisenberg Monte Carlo temperature scan with the model's ground state and spin waves (4 spins and 2,628 couplings per cell, supercells of some thousands of spins): 6.3 min on 4 vCPUs (Intel Xeon).", "Together these used 4.9 vCPU-hours."]}}